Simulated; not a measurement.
{"formula": "LaCu2", "space_group": "P6/mmm", "property": "relaxed structure and ground state", "method": {"name": "r²SCAN", "program": "ABINIT 10.8.3", "in_general": "The crystal is relaxed with density functional theory in ABINIT, a plane-wave PAW code, using r²SCAN, a meta-GGA functional, with spin. DFT starts from a learned potential's guess (PET-MAD or PET-OMat) where that lies near the starting structure, and from the starting structure too where the guess goes far. A few collinear magnetic orders are tried wherever a moment survives, and the relaxation keeps the starting symmetry unless such an order lowers it. All this is at 0 K, for perfectly ordered crystals, without zero-point energy, spin–orbit coupling, a Hubbard U or long-range dispersion forces. ABINIT's PAW files are the JTH set, which was made with PBE."}, "values": {"volume_Å3_per_atom": 20.71, "density_g_per_cm3": 7.11, "formation_energy_eV_per_atom": -0.193, "band_gap_eV": 0.0, "magnetic_order": "none"}, "structure": {"cell": {"a": 4.303, "c": 3.875}, "sites": [["La", "1a", 0, 0, 0], ["Cu", "2d", "1/3", "2/3", 0.5]], "relaxed_in": "r²SCAN", "starting_structure": "a measured one from the Crystallography Open Database", "before_relaxation": {"space_group": "P6/mmm", "cell": {"a": 4.345, "c": 3.819}, "sites": [["La", "1a", 0, 0, 0], ["Cu", "2d", "1/3", "2/3", 0.5]]}}, "measured": ["Measured at an unlisted temperature: a = 4.345 Å and c = 3.819 Å (Cirafici and Palenzona, Journal of the Less-Common Metals 53, 199, 1977; COD 1524225). The relaxed volume is 0.5% smaller."], "notes_on_the_results": {"notes": ["Relaxed LaCu₂: space group P6/mmm, 3 atoms in the primitive cell, 20.71 Å³ per atom, 7.11 g/cm³", "Neighbours: La has 12 Cu at 3.15 Å and 2 La at 3.87 Å. Cu has 3 Cu at 2.48 Å and 6 La at 3.15 Å.", "Formation energy: −0.193 eV per atom, from double hcp La (space group P6_3/mmc) and fcc Cu (space group Fm-3m).", "Magnetism: no moments. No lower state came from starting with parallel spins.", "Band gap (r²SCAN): none, so it is a metal. The density of states at the Fermi level, averaged over about 0.1 eV, is 0.59 per eV per atom."]}, "run_times": {"this_calculation": ["ABINIT, r²SCAN single point, 3 runs (3 atoms, light settings): from 64 s (8×8×8 k-mesh) to 4.1 min (8×8×8 k-mesh, spin-polarised) on 16 vCPUs, summing to 6.8 min.", "The learned potential PET-OMat, finite-difference Hessian to precondition DFT's relaxation, 2 runs (3 atoms): 11 s each on 4 vCPUs (AMD EPYC).", "ABINIT, r²SCAN relaxation, 2 runs (3 atoms, 3 steps): 2.8 min (392 k-points) and 8.2 min (2,058 k-points) on 16 vCPUs (Intel Xeon).", "ABINIT, r²SCAN single point with band energies (3 atoms, 810 k-points, bands at 152 k-points): 2.0 min on 16 vCPUs (AMD EPYC).", "Together these used 5.3 vCPU-hours."]}}